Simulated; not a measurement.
{"formula": "Y6Ge3TeS2", "space_group": "C2/m", "property": "relaxed structure and formation energy", "method": {"name": "r²SCAN+rVV10", "program": "dft"}, "notes": ["A learned potential took the relaxation's first steps, and DFT finished it. No distortion of lower symmetry was looked for, except any that an order of spins or orbitals brings, so the crystal may be unstable against one.", "The values with spin–orbit coupling rest on a further run, with no atom moved. All the others leave it out.", "The hull is built from a list of measured and predicted phases of these elements, in the same method. Most of those were relaxed by a learned potential and then loosely by DFT, which in a few left the potential's cell as it was.", "In our tests the cohesive energies of 22 transition metals missed by 0.4 eV per atom on average, and a compound carries its elements' errors in proportion.", "The states at the Fermi level are averaged over about 0.1 eV.", "A label such as Y1 counts that element's sites, in the structure's order.", "Our list of phases has no other structure of this formula, so none was compared."], "structure": {"cell": {"a": 17.967, "b": 4.108, "c": 8.281, "beta": 103.54}, "sites": [["Y", "4i", 0.1663, 0, 0.0866], ["Y", "4i", 0.1749, 0, 0.5841], ["Y", "4i", 0.4992, 0, 0.2303], ["Ge", "2a", 0, 0, 0], ["Ge", "4i", 0.3355, 0, 0.6692], ["Te", "2c", 0, 0, 0.5], ["S", "4i", 0.3313, 0, 0.1637]], "relaxed_in": "r²SCAN+rVV10", "before_relaxation": {"source": "a calculated one from the Alexandria database", "space_group": "C2/m", "cell": {"a": 18.027, "b": 4.13, "c": 8.317, "beta": 103.58}, "sites": [["Y", "4i", 0.1668, 0, 0.0858], ["Y", "4i", 0.1749, 0, 0.5851], ["Y", "4i", 0.4981, 0, 0.2302], ["Ge", "2a", 0, 0, 0], ["Ge", "4i", 0.3361, 0, 0.6694], ["Te", "2c", 0, 0, 0.5], ["S", "4i", 0.3312, 0, 0.1637]]}}, "values": {"formation_energy_eV_per_atom": -1.592, "energy_above_hull_meV_per_atom": 54, "cohesive_energy_eV_per_atom": 5.5, "band_gap_eV": 0.0, "states_at_fermi_level_per_eV_per_atom": 0.15, "unenhanced_sommerfeld_coefficient_mJ_per_K2_per_mol_of_atoms": 0.36, "density_g_per_cm3": 5.27, "volume_Å3_per_atom": 24.76, "magnetic_order": "none", "formation_energy_with_spin_orbit_eV_per_atom": -1.591, "band_gap_with_spin_orbit_eV": 0.0, "states_at_fermi_level_with_spin_orbit_per_eV_per_atom": 0.15, "dimensions_of_bonding": 3, "is_polar": false, "nearest_neighbours_Å": {"Y–Ge": 2.81, "Y–S": 2.88, "Y–Te": 3.03}, "neighbours": {"Y1": "3 S (1 at 2.88 and 2 at 2.93 Å) and 3 Ge (2 at 2.89 and 1 at 2.91 Å)", "Y2": "3 Ge (1 at 2.81 and 2 at 2.91 Å), 2 S at 2.95 Å and 1 Te at 3.05 Å", "Y3": "3 Ge (2 at 2.81 and 1 at 2.89 Å), 1 S at 2.94 Å and 2 Te at 3.03 Å", "Ge1": "6 Y (4 at 2.81 and 2 at 2.91 Å) [octahedron, angles 86 to 94°]", "Ge2": "6 Y (1 at 2.81, 3 at 2.89 and 2 at 2.91 Å) [octahedron, angles 86 to 96°]", "Te": "6 Y (4 at 3.03 and 2 at 3.05 Å) [TeY₆ octahedron, angles 85 to 95°]", "S": "6 Y at 2.88 to 2.95 Å [SY₆ octahedron, angles 87 to 94°]"}, "shortest_distances_of_other_pairs_Å": {"Y–Y": 3.82}, "lowest_mixture_of_other_formulas": [{"formula": "Y2GeS", "space_group": "I4_1/amd", "share_of_atoms": 0.667, "formation_energy_eV_per_atom": -1.754, "structure_is_from": "Alexandria"}, {"formula": "Y2GeTe", "space_group": "R-3m", "share_of_atoms": 0.333, "formation_energy_eV_per_atom": -1.43, "structure_is_from": "Alexandria"}], "energy_above_that_mixture_meV_per_atom": 54}, "notes_on_the_results": {"notes": ["Through its 3 S, Y1 shares edges with 3 Y, and corners with 9 Y (Y–S–Y 87 to 179°). Through its 1 Te and 2 S, Y2 shares edges with 3 Y, and corners with 9 Y (Y–S/Te–Y 87 to 180°). Through its 2 Te and 1 S, Y3 shares edges with 3 Y, and corners with 9 Y (Y–S/Te–Y 85 to 180°). That count leaves out Ge.", "The formation energy is relative to hcp Y (ferromagnetic in r²SCAN+rVV10, unlike the real metal; the moments lower that metal by about 40 meV per Y atom), diamond Ge, trigonal Te and orthorhombic S₈.", "No lower state came from starting with parallel spins."], "on_the_method": {"known_error": "On compounds with a large volume per atom in our tests, it missed measured formation enthalpies by 0.06 eV per atom and volumes by 1.7% on average. Its competing phases and elements may have used any of our builds. Put on one zero, their energies agreed within 0.13 meV per atom in nine of ten, but about one magnetic run in fifty ended in another state."}}, "run_times": {"relaxation_and_ground_state": ["The learned potential PET-MAD, first guess at the structure, which DFT may not use (12 atoms): 13 s on 4 vCPUs (AMD EPYC).", "r²SCAN+rVV10 single point (12 atoms, 36 k-points, spin-polarised): 15 s on 4 vCPUs (AMD EPYC).", "r²SCAN+rVV10 single point, 4 runs (12 atoms): from 7 s (135 k-points, light settings) to 13 s (135 k-points, spin-polarised, light settings) on 16 vCPUs (AMD EPYC), summing to 40 s.", "r²SCAN+rVV10 relaxation (12 atoms, 135 k-points, 5 steps): 10 s on 16 vCPUs (AMD EPYC).", "r²SCAN+rVV10 single point with band energies (12 atoms, 160 k-points, bands at 225 k-points): 15 s on 16 vCPUs (AMD EPYC).", "r²SCAN+rVV10 single point with density of states (12 atoms, 80 k-points, 640-point k-mesh for the density of states): 12 s on 16 vCPUs (AMD EPYC).", "r²SCAN+rVV10+SOC single point with density of states (12 atoms, 80 k-points, 640-point k-mesh for the density of states): 48 s on 16 vCPUs (AMD EPYC).", "Together these used 35 vCPU-minutes."]}}